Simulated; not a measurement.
{"formula": "CuAu", "space_group": "P4/mmm", "property": "orbital make-up of the electronic states", "method": {"name": "r²SCAN, with Löwdin's projections of the states", "program": "our DFT code", "known_error": "In our tests on 61 crystals, our DFT code and VASP agreed within 0.05 eV on a centre and 1 point on a share nine times in ten, but another choice of orbitals often changes a share by 10 to 60% of itself, and typically moves a centre by 0.1 eV, or by 0.3 for an early metal's d and 0.7 for a metal's p."}, "notes": ["Our DFT code projects the states on free atoms' orbitals, made orthogonal by Löwdin's method, and our own script averages over energy, so counts and shares are approximate.", "A shell's centre is the mean energy of the middle 80% of its filled states, over all its element's atoms, and its marks are the means around their 10% and 90% points. Its count includes its share of the bonds, so a formally empty shell has one too.", "Energies are from the Fermi level, and states are counted down to −12 eV. A shell may have gaps between its marks, so its centre is a mean and needn't be a level. Weight in a distant band can pull a mark far out, and the centre too.", "Densities of states are of both spins, and are converged to about 5%, except beside narrow peaks and in dips. Those at the Fermi level are averaged over about 0.1 eV, so beside a steep edge they take in its tail.", "These states are calculated without spin–orbit coupling, which would split Au 5d."], "caution": "Some of these results are doubtful; see the notes after them.", "values": {"filled_shells": {"Cu 3d": {"electrons_per_atom": 9.8, "centre_eV": -2.55, "lower_mark_eV": -4.5, "upper_mark_eV": -1.8}, "Au 5d": {"electrons_per_atom": 9.7, "centre_eV": -4.88, "lower_mark_eV": -6.6, "upper_mark_eV": -2.3}}, "states_at_the_fermi_level_per_eV_per_atom": 0.28, "mean_states_per_eV_per_atom_in_ranges_from_the_fermi_level": {"−1.5 to 0 eV": 0.31, "−0.3 to 0 eV": 0.29, "0 to 0.3 eV": 0.28, "0 to 1.5 eV": 0.26}, "shares_at_the_fermi_level_percent": {"Cu 3d": 17, "Au 5d": 16, "the rest": 66}, "states_at_the_fermi_level_per_eV_per_atom_of_its_element": {"Cu 3d": 0.096, "Au 5d": 0.093}}, "structure": {"cell": {"a": 2.864, "c": 3.543}, "sites": [["Cu", "1a", 0, 0, 0], ["Au", "1d", 0.5, 0.5, 0.5]], "relaxed_in": "r²SCAN", "starting_structure": "a measured one from the Crystallography Open Database"}, "ground_state": {"method": "r²SCAN", "program": "our DFT code", "energy_above_hull_meV_per_atom": 0, "magnetic_order": "none"}, "notes_on_the_results": {"notes": ["Within 1.5 eV of the Fermi level the density of states, per eV and atom and averaged over about 0.1 eV, is highest (0.63) at the lower end of that range. Within 1.5 eV of the Fermi level it is lowest (0.24) at the upper end of that range.", "The rest of the states lies in shells that aren't named, such as most elements' outer s, or in no orbital, as between the atoms. At the Fermi level it is so large that the named shells are a poor description. Most metals' empty p shells aren't projected on, so their neighbours' counts and shares take in part of that weight."]}, "run_times": {"this_property": ["Our DFT code, r²SCAN single point with density of states (2 atoms, 1,440 k-points, 10,051-point k-mesh for the density of states): 7 s on 4 vCPUs (AMD EPYC)."]}}